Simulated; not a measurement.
{"formula": "Bi2MgO5", "space_group": "Cmcm", "property": "band gap", "method": {"name": "HSE06, without phonons or spin–orbit coupling, but for the values that name the coupling", "program": "dft", "known_error": "In our tests HSE06 closed several narrow gaps, of up to 0.3 eV, and an optical one of 0.75 eV. A zero can also be false where the real crystal has a lower symmetry."}, "notes": ["The calculation keeps the crystal's symmetry, so it could miss a gap that needs orbitals or charges to order, or atoms to pair."], "caution": "The crystal's structure or ground state is in some doubt; see the notes after the results.", "values": {"band_gap_eV": 0.0, "band_gap_with_spin_orbit_eV": 0.0}, "structure": {"cell": {"a": 4.254, "b": 10.679, "c": 10.881}, "sites": [["Bi", "8f", 0, 0.1384, 0.0722], ["Mg", "4c", 0, 0.8128, 0.25], ["O", "4c", 0, 0.2434, 0.25], ["O", "8f", 0, 0.0559, 0.6143], ["O", "8f", 0, 0.3127, 0.5823]], "relaxed_in": "r²SCAN", "starting_structure": "a calculated one from the Alexandria database"}, "ground_state": {"method": "r²SCAN", "program": "dft", "energy_above_hull_meV_per_atom": 135, "band_gap_eV": 0.0, "band_gap_with_spin_orbit_eV": 0.0, "magnetic_order": "none"}, "notes_on_the_results": {"notes": ["When HSE06 is made self-consistent with spin–orbit coupling, there is still no gap.", "The remaining notes are on the crystal's structure and ground state.", "Another structure of this formula, one from the Materials Project in space group Pbca, lies 101 meV per atom below the crystal.", "By the formula's charges, its Bi has a partly filled s shell, so in the real crystal those ions may split into two valences and open a gap. In our tests BaBiO₃, SrBiO₃ and BiO₂ were metals with one Bi site, but had gaps in lower forms with two."]}, "run_times": {"this_property": ["HSE06 single point with band energies (16 atoms, 96 k-points, bands at 5 k-points): 3.5 min on 16 vCPUs (AMD EPYC).", "r²SCAN+SOC single point with band energies (16 atoms, 108 k-points, with a search for the band edges over many further k-points): 46 s on 16 vCPUs (AMD EPYC).", "HSE06+SOC single point with band energies (16 atoms, 96 k-points, bands at 1 k-point): 22 min on 32 vCPUs (AMD EPYC).", "Together these used 13 vCPU-hours."]}}